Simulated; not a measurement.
{"formula": "Y5Cu", "space_group": "P4/mmm", "property": "altermagnetism and spin splitting", "method": {"name": "r²SCAN", "program": "dft", "known_error": "Its classing of a given order agreed with a second analysis for all 137 antiferromagnets in our tests, so it is as sure as the calculated order and structure."}, "notes": ["The remaining notes are on the crystal's structure and ground state.", "r²SCAN can give a metal moments that are too large, or that the real one lacks, and can choose the wrong order."], "caution": "The crystal's structure or ground state is in some doubt; see the notes after the results.", "values": {"is_altermagnet": false, "largest_spin_moment_within_a_sphere_μB": 0.29}, "structure": {"cell": {"a": 3.553, "c": 13.918}, "sites": [["Y", "1a", 0, 0, 0], ["Y", "2g", 0, 0, 0.38], ["Y", "2h", 0.5, 0.5, 0.1869], ["Cu", "1d", 0.5, 0.5, 0.5]], "relaxed_in": "r²SCAN", "starting_structure": "a calculated one from the Alexandria database"}, "ground_state": {"method": "r²SCAN", "program": "dft", "energy_above_hull_meV_per_atom": 59, "magnetic_order": "antiferromagnetic"}, "notes_on_the_results": {"notes": ["In the calculated order, spins are opposed in half of the Y1–Y1 pairs at 3.55 Å and in all at 5.02 Å. An element's sites are numbered as they come in the structure. The real crystal's pattern can be another.", "It isn't an altermagnet, since a translation takes one spin's atoms to the other's, which makes the two spins' bands the same at every k-point. None of the orders that were searched is one.", "The remaining notes are on the crystal's structure and ground state.", "In its magnetic order, a distortion shifts atoms by up to 0.01 Å, which is averaged out in the structure that is given."]}}